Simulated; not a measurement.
{"formula": "Ag2Cu3F8", "space_group": "C2/m", "property": "infrared spectrum", "method": {"name": "r²SCAN, from the harmonic vibrations at Γ and the Born charges, with those charges from Berry phases, and with the electronic permittivity in HSE06", "program": "dft", "known_error": "In our tests of r²SCAN on 200 measured infrared and Raman lines of 41 crystals, half of the frequencies were within 1.6% and nine in ten within 7%, soft ones worst, but no intensity was compared with a measurement; none of those tests was on a magnet."}, "notes": ["In our tests HSE06's electronic permittivity was 5% below the measured one in MnO, and 7 to 25% below PBEsol+U's in four oxides.", "By symmetry, the optical modes are 10Ag + 8Bg, seen in Raman spectra alone; and 7Au + 11Bu, seen in infrared spectra alone.", "Only a few kinds of bond are examined in naming a mode's motion, so it may also stretch others.", "The lines are at their harmonic, transverse frequencies. Stability away from Γ wasn't calculated. Intensities are areas, averaged over directions and for a mole of the formula as it's written. A relative one has the largest as 100, and is null where symmetry forbids the line. Brackets give the direction of the field that is absorbed. Only the main shares of the kinetic energy are given.", "The remaining notes are on the crystal's structure and ground state.", "r²SCAN can choose the wrong magnetic order, or give one to a crystal that really has none."], "caution": "Some of these results are doubtful; see the notes after them.", "structure": {"cell": {"a": 10.595, "b": 5.865, "c": 5.762, "beta": 95.92}, "sites": [["Ag", "4i", 0.2774, 0, 0.9935], ["Cu", "2a", 0, 0, 0], ["Cu", "4h", 0, 0.2513, 0.5], ["F", "4i", 0.1025, 0, 0.6411], ["F", "4i", 0.3963, 0, 0.371], ["F", "8j", 0.0987, 0.2246, 0.1708]], "relaxed_in": "r²SCAN", "starting_structure": "a calculated one from the Alexandria database"}, "values": {"infrared_active_lines": 18, "strongest_line_cm-1": 387, "its_intensity_km_per_mol": 493, "total_intensity_km_per_mol": 2252, "highest_polar_longitudinal_frequency_cm-1": 528, "lines": [{"frequency_cm-1": 48, "symmetry": "Bg", "relative_intensity": null, "raman_active": true, "kinetic_energy": "F 78%, Ag 18%"}, {"frequency_cm-1": 49, "symmetry": "Au (∥ b)", "relative_intensity": 2, "raman_active": false, "kinetic_energy": "Ag 47%, Cu 33%, F 20%"}, {"frequency_cm-1": 61, "symmetry": "Ag", "relative_intensity": null, "raman_active": true, "kinetic_energy": "Ag 94%"}, {"frequency_cm-1": 63, "symmetry": "Bu (⊥ b)", "relative_intensity": 3, "raman_active": false, "kinetic_energy": "Cu 39%, Ag 31%, F 30%"}, {"frequency_cm-1": 73, "symmetry": "Bg", "relative_intensity": null, "raman_active": true, "kinetic_energy": "F 49%, Ag 44%"}, {"frequency_cm-1": 89, "symmetry": "Ag", "relative_intensity": null, "raman_active": true, "kinetic_energy": "Ag 97%"}, {"frequency_cm-1": 91, "symmetry": "Bg", "relative_intensity": null, "raman_active": true, "kinetic_energy": "F 79%, Ag 19%", "motion": "stretches Cu–F"}, {"frequency_cm-1": 94, "symmetry": "Bu (⊥ b)", "relative_intensity": 8, "raman_active": false, "kinetic_energy": "Ag 38%, Cu 35%, F 27%"}, {"frequency_cm-1": 95, "symmetry": "Au (∥ b)", "relative_intensity": 9, "raman_active": false, "kinetic_energy": "F 54%, Cu 38%"}, {"frequency_cm-1": 132, "symmetry": "Bg", "relative_intensity": null, "raman_active": true, "kinetic_energy": "Cu 90%"}, {"frequency_cm-1": 133, "symmetry": "Bu (⊥ b)", "relative_intensity": 3, "raman_active": false, "kinetic_energy": "Cu 39%, Ag 36%, F 25%"}, {"frequency_cm-1": 144, "symmetry": "Ag", "relative_intensity": null, "raman_active": true, "kinetic_energy": "F 95%"}, {"frequency_cm-1": 165, "symmetry": "Bg", "relative_intensity": null, "raman_active": true, "kinetic_energy": "Cu 76%, F 24%"}, {"frequency_cm-1": 167, "symmetry": "Bu (⊥ b)", "relative_intensity": 1, "raman_active": false, "kinetic_energy": "Cu 66%, F 25%"}, {"frequency_cm-1": 169, "symmetry": "Bu (⊥ b)", "relative_intensity": 1, "raman_active": false, "kinetic_energy": "F 88%"}, {"frequency_cm-1": 190, "symmetry": "Bu (⊥ b)", "relative_intensity": 87, "raman_active": false, "kinetic_energy": "F 63%, Cu 37%", "motion": "stretches Cu–F"}, {"frequency_cm-1": 194, "symmetry": "Ag", "relative_intensity": null, "raman_active": true, "kinetic_energy": "F 98%"}, {"frequency_cm-1": 197, "symmetry": "Au (∥ b)", "relative_intensity": 0, "raman_active": false, "kinetic_energy": "F 74%, Cu 22%"}, {"frequency_cm-1": 215, "symmetry": "Ag", "relative_intensity": null, "raman_active": true, "kinetic_energy": "F 99%"}, {"frequency_cm-1": 220, "symmetry": "Au (∥ b)", "relative_intensity": 12, "raman_active": false, "kinetic_energy": "F 94%"}, {"frequency_cm-1": 231, "symmetry": "Bu (⊥ b)", "relative_intensity": 11, "raman_active": false, "kinetic_energy": "F 83%, Cu 16%"}, {"frequency_cm-1": 235, "symmetry": "Bg", "relative_intensity": null, "raman_active": true, "kinetic_energy": "F 88%", "motion": "stretches Cu–F"}, {"frequency_cm-1": 250, "symmetry": "Bu (⊥ b)", "relative_intensity": 19, "raman_active": false, "kinetic_energy": "F 90%", "motion": "stretches Cu–F"}, {"frequency_cm-1": 261, "symmetry": "Ag", "relative_intensity": null, "raman_active": true, "kinetic_energy": "F 84%"}, {"frequency_cm-1": 281, "symmetry": "Ag", "relative_intensity": null, "raman_active": true, "kinetic_energy": "Cu 55%, F 44%"}, {"frequency_cm-1": 312, "symmetry": "Bu (⊥ b)", "relative_intensity": 13, "raman_active": false, "kinetic_energy": "F 85%"}, {"frequency_cm-1": 333, "symmetry": "Bg", "relative_intensity": null, "raman_active": true, "kinetic_energy": "F 98%", "motion": "stretches Cu–F"}, {"frequency_cm-1": 387, "symmetry": "Au (∥ b)", "relative_intensity": 100, "raman_active": false, "kinetic_energy": "F 71%, Cu 29%", "motion": "stretches Cu–F"}, {"frequency_cm-1": 397, "symmetry": "Bg", "relative_intensity": null, "raman_active": true, "kinetic_energy": "F 80%, Cu 20%", "motion": "stretches Cu–F"}, {"frequency_cm-1": 417, "symmetry": "Ag", "relative_intensity": null, "raman_active": true, "kinetic_energy": "F 92%", "motion": "stretches Cu–F"}, {"frequency_cm-1": 422, "symmetry": "Au (∥ b)", "relative_intensity": 49, "raman_active": false, "kinetic_energy": "F 92%", "motion": "stretches Cu–F"}, {"frequency_cm-1": 434, "symmetry": "Bu (⊥ b)", "relative_intensity": 64, "raman_active": false, "kinetic_energy": "F 63%, Cu 37%", "motion": "stretches Cu–F"}, {"frequency_cm-1": 463, "symmetry": "Ag", "relative_intensity": null, "raman_active": true, "kinetic_energy": "F 95%", "motion": "stretches Cu–F"}, {"frequency_cm-1": 466, "symmetry": "Au (∥ b)", "relative_intensity": 36, "raman_active": false, "kinetic_energy": "F 67%, Cu 33%", "motion": "stretches Cu–F"}, {"frequency_cm-1": 467, "symmetry": "Ag", "relative_intensity": null, "raman_active": true, "kinetic_energy": "F 85%", "motion": "stretches Cu–F"}, {"frequency_cm-1": 488, "symmetry": "Bu (⊥ b)", "relative_intensity": 39, "raman_active": false, "kinetic_energy": "F 68%, Cu 32%", "motion": "stretches Cu–F"}]}, "ground_state": {"method": "r²SCAN", "program": "dft", "energy_above_hull_meV_per_atom": 66, "magnetic_order": "ferromagnetic", "kind_of_order_is_decided_in_this_method": false}, "notes_on_the_results": {"notes": ["The second strongest line, at 190 cm⁻¹, is 87% as strong as the strongest, so a small error could make them change places.", "The Born charges, as means over directions and each element's atoms, are 1.34 for Ag, 1.99 for Cu and −1.08 for F. A line's dipole needn't follow from the mean Born charges, since their principal values run from 1.21 to 2.78 for Cu and from −1.44 to −0.57 for F.", "The remaining notes are on the crystal's structure and ground state.", "The magnetic order is undecided, since the lowest states are too close to rank with confidence.", "The gap depends on the order: in r²SCAN and on the same k-points, another state, with opposed spins and no net moment, has a gap that is 0.10 eV wider.", "Without a U, the gap in r²SCAN of a compound with moments on an open d shell can be several times too narrow."]}, "run_times": {"this_property": ["r²SCAN finite-difference Γ-point phonons with their ground state (13 atoms, 135 k-points, spin-polarised): 5.9 min on 16 vCPUs (Intel Xeon).", "r²SCAN single point with Berry-phase polarisation, 24 runs (13 atoms, 7×7×7 k-mesh, spin-polarised): 13 s to 2.2 min each on 16 vCPUs, summing to 28 min.", "HSE06 single point (13 atoms, 48 k-points, spin-polarised): 71 s on 16 vCPUs (Intel Xeon).", "HSE06 DFPT permittivity and Born charges with their ground state (13 atoms, 48 k-points, further k-points of its own for the field's response, spin-polarised): 4.9 min on 32 vCPUs (Intel Xeon).", "Together these used 12 vCPU-hours."]}}